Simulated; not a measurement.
{"formula": "Cu2CdSnTe3S", "space_group": "Cm", "property": "Mössbauer parameters", "of": {"nucleus": "119Sn"}, "method": {"name": "r²SCAN+rVV10", "program": "dft", "known_error": "In our tests its isomer shifts missed 27 measured ones by 0.12 mm/s on average, and its splittings were typically a quarter off, and too large for tin(II)."}, "notes": ["The parameters are for atoms at rest. Velocities are for the γ ray of 23.87 keV. The splitting has the sign of eQVzz, for the excited level's tabulated quadrupole moment Q of −132 mb (Stone, IAEA, INDC(NDS)-0833, 2021).", "The isomer shift is against CaSnO₃ or SnO₂, from the density at the nucleus by a straight line that is fitted to the measured shifts of 27 sites. How well it ranks similar crystals hasn't been tested.", "Spin–orbit coupling is left out, which can move the gradients at and beside Sn and Te. In our tests it moved some heavy elements' by next to nothing, and Bi's in Bi₂Se₃ by over half.", "The remaining notes are on the crystal's structure and ground state.", "The ground state's two gaps alone don't show whether spin–orbit coupling has inverted the bands.", "r²SCAN+rVV10 puts Cu's and Ag's filled d levels too high, so such a compound's gap is typically 0.6 to 1.1 eV too narrow, and can close."], "structure": {"cell": {"a": 8.544, "b": 8.569, "c": 7.3, "beta": 125.2}, "sites": [["Cu", "4b", 0, 0.2241, 0], ["Cd", "2a", 0.4687, 0, 0.4588], ["Sn", "2a", 0.0053, 0, 0.4693], ["Te", "2a", 0.6062, 0, 0.1873], ["Te", "4b", 0.1336, 0.25, 0.763], ["S", "2a", 0.101, 0, 0.2046]], "relaxed_in": "r²SCAN+rVV10", "starting_structure": "a calculated one from the Open Quantum Materials Database"}, "values": {"sites": {"Sn": {"isomer_shift_mm_per_s": 2.0, "quadrupole_splitting_mm_per_s": -0.31, "Vzz_1e21_V_per_m2": 3.73, "asymmetry": 0.02, "Vzz_axis": "at 15° to its shortest bond (to S)"}}}, "ground_state": {"method": "r²SCAN+rVV10", "program": "dft", "energy_above_hull_meV_per_atom": 32, "magnetic_order": "none"}, "notes_on_the_results": {"notes": ["By Löwdin's projections, Sn's valence shell holds 1.40 s and 2.18 p electrons, of which the p orbital along the axis of Vzz holds 0.67 electrons, and the two across it 0.75 each on average. These counts move charge from anions to cations, so they compare only between sites with like neighbours, and to about 0.03 electron. In our tests an imbalance of under 0.2 electron followed the gradient poorly. In a few test crystals an s electron was worth about +3.6 mm/s of shift, and a p electron −0.4."]}, "run_times": {"this_property": ["r²SCAN+rVV10 single point with electric field gradients (8 atoms, 180 k-points): 33 s on 4 vCPUs (AMD EPYC).", "r²SCAN+rVV10 single point (8 atoms, 180 k-points): 39 s on 4 vCPUs (AMD EPYC).", "Together these used 4.8 vCPU-minutes."]}}